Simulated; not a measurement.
{"formula": "LaZr2Ga2", "space_group": "I4/mmm", "property": "electric field gradients and quadrupole couplings", "method": {"name": "r²SCAN", "program": "dft", "known_error": "In our tests on 74 crystals, none a known magnet or with a U, 83 quadrupole couplings lay typically 10% from the measured ones, but small ones can be far off, and in four salts with nearly degenerate d orbitals Fe's Mössbauer splittings were mostly 1.6 to 3 times too large."}, "notes": ["The gradients are for atoms at rest. Vzz is the tensor's principal value of largest size. A coupling is the size of eQVzz/h, for the isotope's tabulated quadrupole moment Q (Stone, IAEA, INDC(NDS)-0833, 2021).", "The gradients are those of the magnetic state, whose order, uneven filling of the orbitals or slight distortion can give a site a gradient or an asymmetry that the structure's symmetry forbids. Where it makes a site's atoms differ, the largest is given. An NQR line leaves out the hyperfine field of that order, which would split it.", "The remaining notes are on the crystal's structure and ground state.", "r²SCAN can give a metal moments that are too large, or that the real one lacks, and can choose the wrong order."], "caution": "Some of these results are doubtful; see the notes after them.", "structure": {"cell": {"a": 4.37, "c": 12.563}, "sites": [["La", "2a", 0, 0, 0], ["Zr", "4d", 0, 0.5, 0.25], ["Ga", "4e", 0, 0, 0.3987]], "relaxed_in": "r²SCAN", "starting_structure": "a calculated one from the Alexandria database"}, "values": {"sites": {"La": {"Vzz_1e21_V_per_m2": -3.37, "asymmetry": 0.0, "isotope": "139La", "quadrupole_coupling_size_MHz": 16.8, "highest_NQR_line_MHz": 3.59}, "Zr": {"Vzz_1e21_V_per_m2": -4.68, "asymmetry": 0.0, "isotope": "91Zr", "quadrupole_coupling_size_MHz": 19.9, "highest_NQR_line_MHz": 5.97}, "Ga": {"Vzz_1e21_V_per_m2": 0.03}}}, "ground_state": {"method": "r²SCAN", "program": "dft", "energy_above_hull_meV_per_atom": 114, "magnetic_order": "ferromagnetic", "kind_of_order_is_decided_in_this_method": false}, "notes_on_the_results": {"notes": ["At Ga, a coarser mesh of k-points changes the gradient by 122%.", "By Löwdin's projections, Ga's p orbital along the axis of Vzz holds 0.83 electrons, and the two across it 0.86 each on average. These counts move charge from anions to cations, so they compare only between sites with like neighbours, and to about 0.03 electron. In our tests an imbalance of under 0.2 electron followed the gradient poorly.", "At La and Zr, a coarser mesh of k-points may change the gradient by up to a quarter, or by 0.04 × 10²¹ V/m² where it is small.", "At Ga the asymmetry comes out as 0.00, with Vzz along c (towards a neighbouring Ga), and 69Ga's coupling and highest NQR line as 0.105 and 0.053 MHz. Only Vzz is given as a value, and it shows only that the gradient is near zero, since in a metal so small a one may be mostly the k-mesh's noise.", "The remaining notes are on the crystal's structure and ground state.", "The magnetic order is undecided, since the lowest states are too close to rank with confidence."]}, "run_times": {"this_property": ["r²SCAN single point with electric field gradients, 2 runs (5 atoms, spin-polarised): 41 s (1,728 k-points) and 58 s (4,000 k-points) on 16 vCPUs (AMD EPYC).", "r²SCAN single point (5 atoms, 1,024 k-points, spin-polarised): 57 s on 4 vCPUs (AMD EPYC).", "Together these used 30 vCPU-minutes."]}}